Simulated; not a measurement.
{"series": "ZnO*, on the clean faces of conductors", "what_changes": "the face", "about": "These values are gathered from the members' own records, and the series may have further members that aren't given here. A pair of members is compared in the methods that have both. The methods disagree on it if two put it in opposite orders, each by more than any stated margin, and it's otherwise too close to tell if one is within that margin. Signs are counted likewise. A percentage is null where the mean size is within the margin. Agreement between methods doesn't show that they're right.", "quantities": [{"quantity": "the energy of Zn(solid) + H2O(g) → ZnO* + H2(g), in eV", "methods_and_checks": ["Plane-wave PAW DFT. rev-vdW-DF2 made the structures and vibrations, from starts that learned potentials proposed, and r²SCAN+rVV10, optB88-vdW and RPBE are single points on those structures. optB88-vdW is close kin to rev-vdW-DF2, so their agreement shows little, and RPBE has no dispersion, so it binds large fragments too weakly. A star marks what is adsorbed. Each fragment is alone in its cell on a clean face, where a film that grows is crowded and rough. Energies are electronic, with no zero-point energy unless they say so. Against 9 binding energies of H, O and small molecules on Ru, Rh and Ir, derived from measurements, the mean absolute error was 0.33 eV (29% of the mean size) in rev-vdW-DF2, 0.49 (43%) in r²SCAN+rVV10, 0.33 (29%) in optB88-vdW and 0.29 (25%) in RPBE. In rev-vdW-DF2, all of them were too strong. RPBE's error is mostly that of NH₃ and two alkanes, which it binds too weakly or not at all. In rev-vdW-DF2, 7 differences between them of over 0.2 eV (0.61 on average) were 25% off, and 100% had the right sign. So rev-vdW-DF2 missed our pass mark (0.2 eV and 25%, with differences under 50% off and 85% right in sign). Trends between faces are barely tested. No measured case had a halogen, a precursor or a large ligand, or was on Mo or a compound. In all 26 whole reactions that were checked against tabulated enthalpies (of metal halides, carbonyls and RuO₄), all four methods put the way from the gaseous precursor to the film too far uphill, by a mean 1.6 to 1.9 eV a molecule (47% to 57% of the mean size). Their spread doesn't show this error, and how it's shared among the steps is unknown."], "members": [{"member": "Mo(110)", "note": "In DFT 3 of its 4 starts didn't stay whole, and the lowest of those became Zn* + O*, so this minimum may be a high and short-lived one, whose energy is no guide to how strongly the face binds it.", "rev-vdW-DF2": -0.78, "r²SCAN+rVV10": -0.66, "optB88-vdW": -0.92, "RPBE": -0.57}, {"member": "W(110)", "note": "In DFT 1 of its 3 starts didn't stay whole, and the lowest of those became Zn* + O*, so this minimum may be a high and short-lived one, whose energy is no guide to how strongly the face binds it.", "rev-vdW-DF2": -1.09, "r²SCAN+rVV10": -1.04, "optB88-vdW": -1.2, "RPBE": -0.83}], "agreement": {"margin": 0.05, "all methods but RPBE": {"on_each_member's_sign": {"agree": 2, "disagree": 0}, "on_each_pair's_order": {"agree": 1, "disagree": 0}}, "all methods": {"on_each_member's_sign": {"agree": 2, "disagree": 0}, "on_each_pair's_order": {"agree": 1, "disagree": 0}}, "r²SCAN+rVV10 against rev-vdW-DF2": {"on_each_member's_sign": {"agree": 2, "disagree": 0}, "on_each_pair's_order": {"agree": 1, "disagree": 0}, "mean_difference": 0.085, "mean_absolute_difference_as_percent_of_the_mean_size": 9.1, "mean_absolute_difference_in_changes_between_members_as_percent_of_their_mean_size": 22.6}, "optB88-vdW against rev-vdW-DF2": {"on_each_member's_sign": {"agree": 2, "disagree": 0}, "on_each_pair's_order": {"agree": 1, "disagree": 0}, "mean_difference": -0.125, "mean_absolute_difference_as_percent_of_the_mean_size": 13.4, "mean_absolute_difference_in_changes_between_members_as_percent_of_their_mean_size": 9.7}, "RPBE against rev-vdW-DF2": {"on_each_member's_sign": {"agree": 2, "disagree": 0}, "on_each_pair's_order": {"agree": 1, "disagree": 0}, "mean_difference": 0.235, "mean_absolute_difference_as_percent_of_the_mean_size": 25.1, "mean_absolute_difference_in_changes_between_members_as_percent_of_their_mean_size": 16.1}}}]}